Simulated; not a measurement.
{"formula": "RbCuRuCl6", "space_group": "C2", "property": "magnetic ground state among collinear orders", "method": {"name": "r²SCAN+rVV10", "program": "dft", "known_error": "On insulators without a U in our tests, it told rightly whether a magnet has a net moment or is an antiferromagnet in 124 of 135, missed measured ordered moments by 0.4 μB on average, and gave an order to 9 of 22 that really have none. Its competing phases and elements may have used any of our builds. Put on one zero, their energies agreed within 0.13 meV per atom in nine of ten, but about one magnetic run in fifty ended in another state."}, "notes": ["The moments are spins alone, and a site's is that within a sphere whose radius is about 0.4 of its atom's shortest bond. That holds only a third to three quarters of a 4d or 5d ion's spin.", "A label such as Cl2 counts that element's sites, in the structure's order.", "r²SCAN binds monovalent Cu in halides too weakly against divalent Cu and the metal, by 0.3 to 0.5 eV for each Cu atom in our tests against measurement. So it makes the real CuCl, CuBr and CuI unstable, and halides with less Cu too stable.", "Without a U, the gap in r²SCAN+rVV10 of a compound with moments on an open d shell can be several times too narrow."], "caution": "Some of these results are doubtful; see the notes after them.", "values": {"magnetic_order": "ferromagnetic", "kind_of_order_is_decided_in_this_method": false, "net_moment_μB_per_formula_unit": 2.0, "magnetisation_T": 0.096, "site_moments_μB": {"Cu": 0.5, "Ru": 0.83, "Cl2": 0.06, "Cl1": 0.06, "Cl3": 0.07}, "list_of_orders_from_another_structure_or_filling": [{"order": "spins opposed in none of the Cu–Ru pairs at 3.57 Å, none at 7.14 Å and all of the Cu–Cu pairs at 7.33 Å", "energy_meV_per_magnetic_atom": -0.2}, {"order": "parallel spins", "energy_meV_per_magnetic_atom": 0}, {"order": "spins opposed in 1/3 of the Cu–Ru pairs at 3.57 Å, 2/3 at 7.14 Å and none of the Cu–Cu pairs at 7.33 Å", "energy_meV_per_magnetic_atom": 21}]}, "structure": {"cell": {"a": 6.424, "b": 10.431, "c": 7.266, "beta": 92.86}, "sites": [["Rb", "2a", 0, 0, 0], ["Cu", "2b", 0, 0.3054, 0.5], ["Ru", "2b", 0, 0.6454, 0.5], ["Cl", "4c", 0.1334, 0.4719, 0.6867], ["Cl", "4c", 0.1587, 0.7892, 0.7044], ["Cl", "4c", 0.1926, 0.1524, 0.6647]], "relaxed_in": "r²SCAN+rVV10", "starting_structure": "a calculated one from the Alexandria database"}, "ground_state": {"method": "r²SCAN+rVV10", "program": "dft", "energy_above_hull_meV_per_atom": 47}, "notes_on_the_results": {"notes": ["By their coarse meshes of k-points, the list's energies can be several meV off.", "The runs in the list of orders had another structure, spin state or filling of the orbitals than the ground state, so their energies don't measure the coupling of its spins.", "The crystal's relaxation began in space group P312 with 9 atoms in the primitive cell, and didn't keep that symmetry.", "The magnetic order is undecided, since an order that lay near or below parallel spins in rougher runs has no final run on this structure. The values are for the lowest that has one.", "This is the lowest state found from ten collinear starts. The list's distances and energies, per Cu or Ru atom, are from rougher runs with fewer k-points, on the structure to which parallel spins first relaxed. With the two compared states relaxed and with the full k-points, the best other state (spins opposed in 1/3 of the Cu–Ru pairs at 3.57 Å, 2/3 at 7.14 Å and none of Cu–Cu at 7.33 Å) lies 12.9 meV per Cu or Ru atom higher. The list leaves out further states, from +24 up.", "Parallel spins gain 58 meV per Cu or Ru atom by a distortion that changes the crystal's symmetry, to which an opposed order led.", "Another order, which lay 0.2 meV per Cu or Ru atom below parallel spins in the rougher runs, has no final run on this state's structure. So their lead may be smaller.", "The ground state leaves out spin–orbit coupling, which is strong on Ru, and can change or remove the moments, and with them the order and any gap."]}}